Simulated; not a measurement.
{"formula": "C14H14Cl2N4Pb", "space_group": "P2/c", "property": "surface energy and band edges", "of": {"face": "(1 0 2)", "termination": "H, with H at 0.51 Å and CH2Cl at 0.82 Å beneath it as cut"}, "method": {"name": "r²SCAN+rVV10 on a slab, with HSE06 for the band edges that are marked so", "program": "dft", "known_error": "In our tests on ten faces, ionisation energies were on average 0.4 eV off in HSE06 and 0.8 in r²SCAN, and up to 1.1 and 1.7 too low (MgO), and seven faces' affinities 0.3 and 0.4 eV off on average, and up to 0.9 and 1.2; the surface energy is untested."}, "notes": ["The band edges are the crystal's own, and leave out the face's states in the gap.", "Layers, chains or molecules can stay where the learned potential left them, with forces under the limit, so the outer atoms' moves are unsure.", "The cut breaks only long contacts, 3.1 H–Cl (2.56 Å) per nm², for the two new faces together.", "The slab is bare and stoichiometric. A learned potential (PET-OMat) chose its cut and starting positions, from which r²SCAN+rVV10 relaxed it, with its middle held. A reconstruction may have been missed.", "The remaining notes are on the crystal's structure and ground state.", "Without spin–orbit coupling, the gap in r²SCAN+rVV10 of a halide of Tl or Pb is typically about 10% too narrow."], "caution": "Some of these results are doubtful; see the notes after them.", "structure": {"cell": {"a": 12.891, "b": 4.008, "c": 15.9, "beta": 97.18}, "sites": [["Pb", "2e", 0, 0.0159, 0.25], ["C", "4g", 0.1484, 0.0441, 0.0837], ["C", "4g", 0.22, 0.0201, 0.5276], ["C", "4g", 0.2522, 0.2118, 0.6928], ["C", "4g", 0.312, 0.191, 0.5559], ["C", "4g", 0.3281, 0.2849, 0.6415], ["C", "4g", 0.3666, 0.1568, 0.4072], ["C", "4g", 0.3875, 0.276, 0.4968], ["N", "4g", 0.1634, 0.0511, 0.6648], ["N", "4g", 0.4658, 0.4592, 0.5281], ["H", "4g", 0.0762, 0.1764, 0.0628], ["H", "4g", 0.2017, 0.0612, 0.9627], ["H", "4g", 0.2607, 0.2877, 0.7589], ["H", "4g", 0.293, 0.2636, 0.3771], ["H", "4g", 0.3566, 0.1138, 0.9058], ["H", "4g", 0.3982, 0.4185, 0.6662], ["H", "4g", 0.4304, 0.2248, 0.372], ["Cl", "4g", 0.0955, 0.4734, 0.8635]], "relaxed_in": "r²SCAN+rVV10", "starting_structure": "a measured one from the Crystallography Open Database", "slab": {"atoms": 210, "thickness_A": 19.1, "surface_cell": {"a": 4.01, "b": 31.94, "gamma": 90.0}}}, "values": {"surface_energy_J_per_m2": 0.12, "ionisation_energy_eV": 5.63, "electron_affinity_eV": 3.58, "ionisation_energy_hse06_eV": 6.08, "electron_affinity_hse06_eV": 3.23, "gap_at_face_eV": 1.7, "filled_surface_states_above_valence_top_eV": 0.15, "empty_surface_states_below_conduction_bottom_eV": 0.2, "tensile_surface_stress_averaged_over_directions_N_per_m": 0.1, "outer_atoms_move_out_from_slab_middle_A": {"H": 0.03}}, "ground_state": {"method": "r²SCAN+rVV10", "program": "dft", "energy_above_hull_meV_per_atom": 223, "magnetic_order": "none"}, "notes_on_the_results": {"notes": ["The surface stress isn't converged with thickness: a thinner slab gives 0.4 N/m.", "The values leave out spin–orbit coupling, which takes the crystal's gap from 2.05 to 2.03 eV, and can move both band edges."]}, "run_times": {"this_property": ["The learned potential PET-OMat, first guess at the structure, which DFT may not use (70 atoms): 38 s on 4 vCPUs (AMD EPYC).", "The learned potential PET-OMat, screening and relaxations of candidate slabs, 4 runs: from 2.9 min (at most 128 atoms, 1 face) to 11 min (at most 200 atoms, 6 faces) on 16 vCPUs, summing to 20 min.", "r²SCAN+rVV10 relaxation in a fixed cell, 6 runs (cell with vacuum): from 85 s (70 atoms, 8 k-points, 12 steps) to 8.3 min (210 atoms, 4 k-points, 23 steps) on 16 vCPUs (Intel Xeon), summing to 25 min.", "r²SCAN+rVV10 single point, 13 runs: from 15 s (70 atoms, 3 k-points, cell with vacuum) to 1.8 min (140 atoms, 10 k-points, cell with vacuum) on 16 vCPUs, summing to 9.1 min.", "r²SCAN+rVV10 single point with band energies, 5 runs: from 14 s (70 atoms, 15 k-points, bands at 1 k-point) to 2.9 min (140 atoms, 10 k-points, bands at 26 k-points, cell with vacuum) on 16 vCPUs (Intel Xeon), summing to 8.1 min.", "HSE06 single point with band energies (70 atoms, 15 k-points, bands at 1 k-point): 29 s on 32 vCPUs (AMD EPYC).", "HSE06 single point, 3 runs (3 k-points, cell with vacuum): from 48 s (70 atoms) to 2.7 min (140 atoms) on 16 vCPUs, summing to 4.7 min.", "Together these used 18 vCPU-hours.", "These runs were for 3 cuts of its faces together."]}}